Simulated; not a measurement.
{"formula": "Ba5In2O2", "space_group": "C2/m", "property": "band gap", "method": {"name": "HSE06, without phonons or spin–orbit coupling, but for the values that name the coupling", "program": "dft", "known_error": "In our tests HSE06 closed several narrow gaps, of up to 0.3 eV, and an optical one of 0.75 eV. A zero can also be false where the real crystal has a lower symmetry."}, "notes": ["The calculation keeps the crystal's symmetry, so it could miss a gap that needs orbitals or charges to order, or atoms to pair."], "structure": {"cell": {"a": 14.38, "b": 5.868, "c": 7.329, "beta": 97.22}, "sites": [["Ba", "2a", 0, 0, 0], ["Ba", "4i", 0.1567, 0, 0.566], ["Ba", "4i", 0.3302, 0, 0.0689], ["In", "4i", 0.4377, 0, 0.6396], ["O", "4i", 0.1682, 0, 0.9028]], "relaxed_in": "r²SCAN+rVV10", "starting_structure": "a calculated one from the Alexandria database"}, "values": {"band_gap_eV": 0.0, "band_gap_with_spin_orbit_eV": 0.0}, "ground_state": {"method": "r²SCAN+rVV10", "program": "dft", "energy_above_hull_meV_per_atom": 61, "band_gap_eV": 0.0, "magnetic_order": "none"}, "notes_on_the_results": {"notes": ["When HSE06 is made self-consistent with spin–orbit coupling, there is still no gap."]}, "run_times": {"this_property": ["HSE06 single point with band energies (9 atoms, 50 k-points, bands at 11 k-points): 4.6 min on 16 vCPUs (AMD EPYC).", "r²SCAN+SOC single point with band energies (9 atoms, 100 k-points, with a search for the band edges over many further k-points): 27 s on 16 vCPUs (AMD EPYC).", "HSE06+SOC single point with band energies (9 atoms, 50 k-points, bands at 4 k-points): 11 min on 32 vCPUs (AMD EPYC).", "r²SCAN single point (9 atoms, 36 k-points): 10 s on 4 vCPUs (AMD EPYC).", "r²SCAN single point (9 atoms, 320 k-points): 11 s on 16 vCPUs (AMD EPYC).", "r²SCAN single point with band energies (9 atoms, 162 k-points, bands at 236 k-points): 17 s on 16 vCPUs (AMD EPYC).", "Together these used 7.5 vCPU-hours."]}}